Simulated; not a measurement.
{"material": "amorphous Zr₆₇B₂₂Nb₁₁", "nominal_atomic_percent": {"B": 22.0, "Nb": 11.0, "Zr": 67.0}, "how_its_cells_were_made": "The learned potential PET-MAD-S 1.6 cooled 6 melts of about 100 atoms (starting temperature 3900 to 4400 K) at 110 to 120 K/ps, with its pressure corrected to DFT's, to 45% of their starting temperature, and then to 300 K in a few ps. VASP, in r²SCAN at one k-point, without spin, then relaxed each glass's atoms and volume at 0 K. So fast a quench leaves more disorder than a real glass has, and the composition may really crystallise or unmix.", "cell": "Number 2 of 6. One cell's values scatter about the glass's.", "atoms_in_the_cell": {"B": 23, "Nb": 11, "Zr": 69}, "structure": {"method": "A learned potential's quench, relaxed in r²SCAN by VASP.", "cubic_cell_side_angstrom": 12.47, "positions_angstrom": {"B": [[1.25, 1.1, 4.71], [10.14, 9.65, 10.15], [4.48, 9.49, 0.21], [0.32, 3.37, 1.84], [6.44, 2.1, 0.96], [2.95, 10.57, 5.55], [8.31, 4.66, 1.3], [3.66, 8.18, 11.78], [12.23, 10.35, 6.91], [3.12, 0.39, 0.18], [4.94, 4.34, 3.22], [6.98, 6.05, 8.57], [8.89, 7.45, 11.85], [2.78, 10.24, 9.12], [7.5, 3.35, 0.44], [8.84, 12.25, 6.49], [7.05, 8.78, 3.79], [2.49, 2.22, 4.11], [7.65, 7.25, 7.51], [9.26, 3.61, 0.1], [8.76, 10.32, 9.43], [11.32, 12.41, 0.89], [8.6, 9.39, 3.46]], "Nb": [[11.48, 0.78, 3.0], [11.04, 5.87, 5.38], [2.93, 5.72, 12.06], [9.15, 5.62, 3.35], [12.14, 8.3, 5.33], [10.65, 8.97, 12.43], [0.26, 5.05, 0.11], [2.6, 10.21, 11.62], [4.49, 3.2, 5.05], [10.37, 3.6, 2.31], [10.28, 5.88, 0.53]], "Zr": [[3.54, 12.46, 10.1], [5.07, 5.75, 10.12], [2.61, 7.77, 9.65], [3.72, 0.2, 4.82], [11.46, 2.25, 0.0], [1.2, 4.81, 9.82], [0.14, 5.97, 2.8], [7.91, 5.21, 11.19], [9.26, 3.7, 5.53], [9.32, 5.57, 8.01], [5.45, 2.64, 11.22], [7.32, 11.04, 4.71], [8.53, 7.7, 5.27], [5.46, 4.79, 0.86], [10.44, 11.53, 8.23], [1.98, 8.58, 3.77], [9.4, 1.95, 7.97], [12.41, 6.87, 8.02], [10.63, 4.1, 10.27], [10.95, 7.1, 10.41], [4.55, 1.46, 7.61], [3.63, 5.1, 7.69], [4.27, 1.93, 2.04], [3.73, 7.7, 1.71], [0.22, 10.43, 1.65], [9.21, 1.05, 4.27], [5.29, 7.75, 7.51], [5.18, 9.74, 10.19], [6.81, 3.46, 8.56], [4.61, 10.88, 7.38], [7.92, 8.04, 9.73], [9.55, 11.0, 2.02], [3.83, 6.19, 4.9], [8.22, 7.61, 1.71], [11.69, 0.86, 6.22], [1.3, 5.76, 5.77], [4.84, 9.23, 4.75], [8.07, 10.13, 11.81], [6.61, 5.25, 6.19], [2.18, 2.79, 12.27], [0.05, 3.26, 4.32], [0.84, 12.42, 11.69], [10.3, 11.91, 11.21], [7.1, 12.3, 9.21], [11.93, 3.78, 7.41], [6.08, 7.66, 12.19], [2.04, 2.64, 6.49], [0.75, 11.1, 4.68], [6.83, 1.33, 6.03], [8.39, 2.0, 10.87], [10.28, 8.62, 7.78], [6.15, 6.48, 3.41], [2.57, 4.27, 2.61], [6.3, 0.33, 2.83], [3.4, 11.04, 1.93], [8.77, 1.24, 1.11], [6.25, 9.88, 1.92], [2.88, 2.72, 9.44], [0.24, 9.9, 9.65], [1.5, 1.07, 2.2], [7.65, 10.02, 7.33], [1.73, 12.02, 7.49], [1.02, 7.89, 12.47], [2.01, 8.95, 6.94], [10.2, 10.56, 5.19], [10.82, 8.28, 2.93], [5.58, 12.16, 12.36], [7.13, 3.29, 3.08], [12.22, 1.51, 9.35]]}}, "density": {"method": "The volume that VASP's r²SCAN gave after the learned potential's quench.", "known_error": "Against 31 measured amorphous metals it was 3% high on average, and its root-mean-square error in a change was 9%.", "g_per_cm3": 6.48}, "resistivity": {"method": "Calculated by the Kubo–Greenwood formula, in r²SCAN without spin, by our plane-wave PAW DFT code, at 500 eV on a shifted 3×3×3 mesh. The formula's delta function is broadened to a half-width of 0.1 eV at 1/e of its height. The conductivity is averaged over the axes. The structure is VASP's relaxed one, with no thermal motion, so the temperature enters only by the Fermi function. Spin–orbit coupling, localisation beyond the cell, and a real sample's impurities, voids and surfaces are left out.", "known_error": "It narrowly missed our bar on 93 measured amorphous metals with under 40% of Mn, Fe and Co. It was about 10% low on average, and the root-mean-square error of the logarithm was 26% (32% among films), against 53% for one constant. By a split made afterwards, the 71 that are based on transition metals give 21% against 28%, with 83% of clearly different pairs in the right order, where our bar is 85%. All ten that measure over 300 µΩ cm came out at 0.4 to 0.7 of that. Only one of the 93 held nitrogen, and none was a boride or phosphide of an early transition metal.", "cautions": ["Some of these results are doubtful; see the notes after them."], "at_300_k_microohm_cm": 175.0, "at_other_broadenings_microohm_cm": {"0.05 eV": 185.0, "0.2 eV": 164.0, "0.4 eV": 156.0}, "notes_on_the_results": {"cautions": ["In this cell, the program found no broadening at which the conductivity is level at 300 K.", "Among the checked alloys that were calculated at 100 to 200 µΩ cm, one constant did as well as this method (22%), so a small difference from another such alloy may not be real."]}}, "density_of_states": {"method": "Our sums over the same levels, in r²SCAN without spin, by our plane-wave PAW DFT code, each broadened by exp(−x²/s²) with s = 0.15 eV, and counting both spins.", "known_error": "It wasn't checked against measurements. A measured Sommerfeld coefficient is larger than the bare one, by the electrons' coupling to vibrations and spins.", "at_the_fermi_level_per_ev_and_atom": 0.83}, "run_times": ["r²SCAN ground state and Kubo–Greenwood sums in our DFT code (103 atoms): 308 s on 16 vCPUs (AMD EPYC)."]}